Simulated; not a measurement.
{"material": "amorphous La₂Hf₂O₇", "defect": "interstitial Ag", "method": "These results are calculated by density functional theory, in the hybrid HSE06 unless a key names another functional. The film is modelled by 6 periodic cells, with no surface, which were chosen from 8 for a low energy and a wide gap. First the learned potential PET-MAD-S 1.6 quenched them from the melt at about 80 K/ps, with springs to keep hot anions from pairing. r²SCAN then aged each by keeping whichever of over 100 local disturbances lowered it, and r²SCAN+rVV10 relaxed it to zero stress. Plain r²SCAN then relaxed its atoms once more. Each site is a random hollow of a cell. The film only relaxes about the defect, and isn't melted or annealed with it, so an impurity that was there during growth may be bonded otherwise. The search can move the defect by a bond or more, and to another place at each charge. Our plane-wave PAW DFT code relaxed each charge at fixed volume and spin, first in r²SCAN (500 eV) from distorted starts and from the neighbouring charges' structures, and then in HSE06 (450 eV) from the best of those, and at some sites also from the bond that two holes make in the cell with nothing added, at Γ. Spin–orbit coupling and zero-point motion are left out. Charged cells have Kumagai and Oba's correction, and vertical levels that of Gake et al., both in our own code, with the film's dielectric constants from perturbation theory in r²SCAN, at Γ in one to three of its cells. A carrier that is trapped away from the defect gets a point charge of its own, even in a neutral cell. Where such a neutral has one pair and no spin, the defect's point charge is shifted by the dipole of the ions' moves. With a distant carrier the correction is rough, and can be off by more than the error stated below.", "known_error": "In our tests, mostly on vacancies, H and main-group guests in oxides and nitrides, a site's thermodynamic level in HSE06 moved by 0.05 eV in VASP at the same structures (root mean square), by 0.2 in a cell four times as large, and by 0.2 with 60% more starts, which moved a mean of six sites by 0.1. Most hardly moved, and a few by 1 eV or more. Those starts moved HSE06's vertical levels by 0.4 eV, and formation energies in both HSE06 and r²SCAN by 0.2, apart from two sites in Si₃N₄. Where we compared them, HSE06's gaps of such cells lay from about 1.5 eV under measured ones (SiO₂ and AlN) to about 1 over (Nb₂O₅), so whether a level near an edge is in a real film's gap isn't settled.", "check_against_measurements": "In HSE06, eleven vertical levels in amorphous oxides were 0.9 eV from measured absorption, photoemission and detrapping energies (root mean square), which misses our bar of 0.6, though an absorption also has the attraction that these leave out. The error in a change was 1.2 eV, against 2.1 for predicting none. HSE06's thermodynamic levels in two silicate glasses failed against redox potentials in melts: under 80% of pairs were in order, and changes were worse than predicting none. A melt compensates each charge and these cells don't, and the errors follow the defect's charge, by about 1 eV for each unit.", "definitions": "A level is the Fermi level at which two relaxed charges are equal in energy, whatever barrier lies between them. A vertical level keeps the atoms of its first charge, and has no attraction between electron and hole. Each method's edges are its own highest filled and lowest empty levels of the same cell with nothing added. They can be tail states, and they and the film's own traps can lie on the miscoordinated atoms that a fast quench leaves. U is the level at which a charge gains an electron less that at which it loses one. It is given only at sites where every carrier is on or beside the defect, and the spin on the Ag changes in both steps with no bond between anions made or broken, so its mean needn't be the difference of the mean levels. A carrier counts as spread if under about half of it lies in a sphere of 15 atoms' volume. So small a cell can't hold a shallow, hydrogen-like state. A state with no unpaired electron is spin-restricted. Some vertical levels' final states were also tried with two unpaired electrons, of parallel or opposed spins, and the lowest that is on or beside the defect counts. Each method has its own state of each charge, which is the lowest that it found before any correction, except that one with a spread carrier has to be 0.7 eV lower to count, and one with a carrier trapped elsewhere 0.5 eV. Charges that weren't tried can be lower, as the film itself can trap further carriers. A bond is any contact within 0.45 Å of the covalent radii's sum that no third atom bridges at over 80°. But two cations, or two anions, that have two N or O neighbours in common count as bonded only if they share a filled orbital near the gap. Formation energies have the Fermi level at the method's own valence edge, and exchange atoms with fcc Ag. They leave out what the glass itself gained, where undoing the defect shows a gain. If the Ag held all the change, its formal valence would be the charge. An atom's spin or share is that in its Voronoi cell. Where a state lists contacts between the film's cations, two that have an N or O neighbour in common appear only if they share a filled orbital near the gap. A real bond can be missing from that list.", "charges_tried": ["+3", "+2", "+1", "0", "−1"], "site": "4 of 6", "place_angstrom": [8.6, 9.65, 7.44], "the_host_cells_atoms_by_number_of_bonds_in_r2scan": {"Hf": {"5": 1, "6": 17, "7": 2}, "La": {"6": 4, "7": 8, "8": 8}, "O": {"3": 20, "4": 45, "5": 5}}, "structure_before_relaxing_made_from_the_r2scan_host": {"lattice_angstrom": [[12.115, -0.033, -0.214], [-0.045, 11.335, 0.431], [-0.214, 0.438, 11.78]], "positions_angstrom": {"Hf1": [11.78, 10.47, 8.44], "Hf2": [11.48, 3.93, 7.73], "Hf3": [9.58, 3.86, 5.01], "Hf4": [0.79, 9.04, 11.22], "Hf5": [2.85, 4.09, 6.02], "Hf6": [7.45, 6.61, 6.14], "Hf7": [3.9, 0.92, 6.34], "Hf8": [0.33, 4.53, 2.94], "Hf9": [9.49, 1.21, 7.01], "Hf10": [3.72, 2.42, 3.08], "Hf11": [0.78, 6.91, 5.06], "Hf12": [2.95, 10.09, 8.84], "Hf13": [5.0, 4.72, 8.55], "Hf14": [10.8, 7.06, 7.2], "Hf15": [3.25, 10.85, 0.73], "Hf16": [1.59, 2.28, 0.96], "Hf17": [5.7, 8.06, 9.37], "Hf18": [6.61, 2.56, 7.28], "Hf19": [8.45, 10.87, 1.61], "Hf20": [7.06, 6.31, 0.39], "La21": [6.86, 10.0, 6.96], "La22": [9.32, 9.34, 10.6], "La23": [10.02, 10.01, 4.84], "La24": [6.19, 8.54, 3.3], "La25": [4.07, 7.78, 6.28], "La26": [6.25, 0.02, 9.93], "La27": [6.33, 4.81, 3.33], "La28": [10.46, 1.84, 10.33], "La29": [0.29, 1.5, 4.88], "La30": [9.88, 6.97, 2.95], "La31": [3.67, 7.39, 0.85], "La32": [7.24, 1.2, 3.9], "La33": [8.31, 4.99, 9.38], "La34": [9.49, 2.85, 1.51], "La35": [5.47, 3.1, 11.91], "La36": [1.91, 6.31, 9.0], "La37": [11.8, 10.57, 1.74], "La38": [2.81, 10.19, 4.06], "La39": [11.21, 5.88, 11.34], "La40": [2.29, 2.3, 9.07], "O41": [7.58, 1.0, 8.11], "O42": [5.24, 6.16, 1.79], "O43": [2.29, 2.12, 6.02], "O44": [8.21, 2.67, 5.99], "O45": [6.75, 4.71, 7.19], "O46": [4.05, 3.92, 4.35], "O47": [6.97, 4.8, 12.55], "O48": [9.63, 3.07, 8.34], "O49": [9.87, 9.27, 2.55], "O50": [8.52, 11.35, 6.06], "O51": [7.59, 1.73, 12.24], "O52": [6.16, 7.61, 7.41], "O53": [1.59, 9.38, 1.24], "O54": [10.88, 2.55, 6.19], "O55": [3.54, 2.99, 1.12], "O56": [4.48, 3.05, 7.15], "O57": [9.78, 11.3, 12.07], "O58": [3.11, 10.34, 6.75], "O59": [7.2, 10.55, 3.19], "O60": [10.81, 5.15, 6.13], "O61": [11.02, 7.76, 5.17], "O62": [11.36, 5.74, 8.77], "O63": [7.73, 6.93, 2.14], "O64": [3.67, 7.91, 8.76], "O65": [8.89, 6.51, 7.61], "O66": [11.16, 8.19, 11.64], "O67": [5.08, 9.94, 8.79], "O68": [8.05, 8.41, 5.41], "O69": [10.08, 0.16, 8.59], "O70": [0.92, 4.24, 1.02], "O71": [11.79, 10.57, 10.49], "O72": [5.17, 9.45, 5.15], "O73": [1.14, 8.99, 9.14], "O74": [6.03, 5.98, 9.76], "O75": [3.68, 5.57, 7.15], "O76": [4.15, 9.44, 2.09], "O77": [1.37, 4.11, 7.54], "O78": [9.55, 0.65, 2.72], "O79": [3.93, 0.82, 4.26], "O80": [6.22, 3.16, 9.29], "O81": [11.11, 11.31, 6.64], "O82": [1.38, 11.53, 8.6], "O83": [5.44, 8.06, 11.37], "O84": [8.5, 6.93, 11.04], "O85": [0.31, 10.76, 4.24], "O86": [9.7, 4.05, 11.02], "O87": [10.61, 5.0, 1.75], "O88": [2.54, 0.59, 1.94], "O89": [2.93, 9.93, 10.95], "O90": [0.16, 6.55, 3.17], "O91": [1.44, 4.99, 4.81], "O92": [0.82, 7.02, 7.06], "O93": [1.57, 7.12, 11.24], "O94": [8.52, 5.58, 4.7], "O95": [7.6, 9.7, 0.21], "O96": [7.38, 9.25, 9.27], "O97": [3.92, 0.7, 8.39], "O98": [11.09, 3.34, 3.69], "O99": [11.78, 1.6, 0.8], "O100": [5.69, 2.5, 2.6], "O101": [1.88, 1.43, 11.23], "O102": [4.89, 11.77, 0.14], "O103": [10.6, 8.78, 8.16], "O104": [5.83, 6.6, 4.84], "O105": [2.37, 7.94, 4.63], "O106": [1.59, 2.78, 3.08], "O107": [3.48, 4.38, 9.75], "O108": [12.21, 2.99, 9.39], "O109": [5.9, 1.05, 6.05], "O110": [8.31, 3.3, 3.45], "Ag111": [8.6, 9.65, 7.44]}}, "gap_in_hse06_ev": 5.4, "gap_in_r2scan_ev": 4.3, "levels": [{"charges": "+3/+2", "above_valence_edge_in_hse06_ev": 0.73, "below_conduction_edge_in_hse06_ev": 4.67, "above_valence_edge_in_r2scan_ev": 0.17}, {"charges": "+2/+1", "above_valence_edge_in_hse06_ev": 0.77, "below_conduction_edge_in_hse06_ev": 4.63, "above_valence_edge_in_r2scan_ev": 0.37}, {"charges": "+1/0", "above_valence_edge_in_hse06_ev": 4.33, "below_conduction_edge_in_hse06_ev": 1.08, "above_valence_edge_in_r2scan_ev": 3.44}, {"charges": "0/−1", "above_valence_edge_in_hse06_ev": 3.81, "below_conduction_edge_in_hse06_ev": 1.59, "above_valence_edge_in_r2scan_ev": 2.96}, {"charges": "+1/−1", "above_valence_edge_in_hse06_ev": 4.07, "below_conduction_edge_in_hse06_ev": 1.33, "above_valence_edge_in_r2scan_ev": 3.2}], "vertical_levels": [{"from_charge": "+3", "to_charge": "+2", "above_valence_edge_in_hse06_ev": 2.25, "below_conduction_edge_in_hse06_ev": 3.15}, {"from_charge": "+2", "to_charge": "+3", "above_valence_edge_in_hse06_ev": -0.39, "below_conduction_edge_in_hse06_ev": 5.79, "notes_on_hse06": ["Here it lies within the valence band."]}, {"from_charge": "+2", "to_charge": "+1", "above_valence_edge_in_hse06_ev": 2.15, "below_conduction_edge_in_hse06_ev": 3.25}, {"from_charge": "+1", "to_charge": "+2", "above_valence_edge_in_hse06_ev": -0.32, "below_conduction_edge_in_hse06_ev": 5.73, "notes_on_hse06": ["Here it lies within the valence band."]}, {"from_charge": "0", "to_charge": "+1", "above_valence_edge_in_hse06_ev": 2.96, "below_conduction_edge_in_hse06_ev": 2.44}, {"from_charge": "0", "to_charge": "−1", "above_valence_edge_in_hse06_ev": 4.94, "below_conduction_edge_in_hse06_ev": 0.46}, {"from_charge": "−1", "to_charge": "0", "above_valence_edge_in_hse06_ev": 2.73, "below_conduction_edge_in_hse06_ev": 2.67}], "u_by_charge_in_hse06_ev": {"+2": 0.04, "+1": 3.56, "0": -0.52}, "states_in_hse06": [{"charge": "+3", "unpaired_electrons": 0, "carriers": "on or beside the defect", "lowest_of_the_charges_tried_at_fermi_levels": "below 0.73 eV", "formation_energy_in_r2scan_ev": -0.44, "correction_included_in_hse06_ev": 1.38, "bonds_of_the_added_Ag": "O at 1.96, O at 1.96, O at 2.03, O at 2.13, O at 2.54 Å", "other_minima": [{"uncorrected_energy_over_this_in_hse06_ev": -0.26, "unpaired_electrons": 0, "carriers": "some trapped elsewhere in the film"}, {"uncorrected_energy_over_this_in_hse06_ev": 0.14, "unpaired_electrons": 0}, {"uncorrected_energy_over_this_in_hse06_ev": 0.41, "unpaired_electrons": 2, "carriers": "some trapped elsewhere in the film"}], "unpaired_electrons_tried_in_either_method": [0, 2], "starts": {"HSE06": 4, "r²SCAN": 30}, "largest_force_ev_per_angstrom": 0.029, "relaxed_positions_of_atoms_that_moved_over_0.15_angstrom": {"Hf6": [7.38, 6.38, 6.29], "Hf10": [3.75, 2.58, 3.25], "Hf11": [0.81, 7.0, 4.93], "Hf14": [10.79, 7.06, 7.03], "Hf17": [5.48, 8.06, 9.36], "Hf19": [8.58, 10.81, 1.81], "Hf20": [6.9, 6.19, 0.22], "La22": [9.44, 9.57, 10.86], "La24": [6.14, 8.62, 3.13], "La28": [10.87, 1.75, 10.3], "La30": [9.97, 6.95, 2.72], "La33": [8.21, 4.53, 9.69], "La34": [9.69, 2.75, 1.56], "La35": [5.55, 2.97, 12.18], "La37": [11.94, 10.64, 1.84], "La39": [11.41, 5.71, 11.23], "O42": [5.27, 5.82, 1.48], "O43": [2.32, 2.17, 5.86], "O46": [4.1, 4.14, 4.4], "O47": [7.16, 4.69, 12.0], "O48": [9.75, 2.93, 8.44], "O49": [10.01, 9.23, 2.42], "O51": [7.46, 1.7, 13.01], "O55": [3.64, 2.83, 1.25], "O57": [9.8, 11.56, 12.2], "O59": [7.61, 10.23, 3.54], "O61": [10.97, 7.73, 5.0], "O62": [11.51, 5.82, 8.67], "O63": [7.73, 6.79, 1.94], "O64": [3.59, 8.0, 8.66], "O65": [8.99, 6.01, 7.84], "O66": [11.12, 8.06, 11.53], "O68": [8.54, 8.13, 6.6], "O70": [1.09, 4.25, 1.02], "O74": [5.87, 6.02, 9.79], "O78": [9.83, 0.57, 2.88], "O84": [8.37, 6.99, 10.59], "O86": [9.85, 3.83, 11.08], "O87": [10.72, 4.96, 1.63], "O88": [2.33, 0.4, 1.88], "O92": [0.74, 7.12, 6.93], "O95": [7.65, 9.83, 0.33], "O100": [5.74, 2.67, 2.8], "O104": [6.02, 6.73, 4.81], "O108": [12.34, 3.3, 9.49], "Ag111": [8.41, 7.68, 8.68]}}, {"charge": "+2", "unpaired_electrons": 1, "carriers": "on or beside the defect", "lowest_of_the_charges_tried_at_fermi_levels": "above 0.73 eV and below 0.77 eV", "formation_energy_in_r2scan_ev": -0.28, "correction_included_in_hse06_ev": 0.77, "bonds_of_the_added_Ag": "O at 2.03, O at 2.04, O at 2.22, O at 2.35 Å", "atoms_with_most_spin": [{"atom": "Ag111", "spin": 0.39}, {"atom": "O84", "spin": 0.21, "from_the_added_atom_angstrom": 2.2, "bonds": "Hf at 2.12, Ag at 2.22, La at 2.57, La at 2.78 Å"}, {"atom": "O96", "spin": 0.15, "from_the_added_atom_angstrom": 2.0, "bonds": "Ag at 2.03, Hf at 2.23, La at 2.52, La at 2.55, La at 2.74 Å"}, {"atom": "O65", "spin": 0.13, "from_the_added_atom_angstrom": 2.0, "bonds": "Ag at 2.04, Hf at 2.15, Hf at 2.16, La at 2.66 Å"}], "other_minima": [{"uncorrected_energy_over_this_in_hse06_ev": 0.14, "unpaired_electrons": 1}], "unpaired_electrons_tried_in_either_method": [1], "starts": {"HSE06": 2, "r²SCAN": 22}, "largest_force_ev_per_angstrom": 0.027, "relaxed_positions_of_atoms_that_moved_over_0.15_angstrom": {"Hf10": [3.72, 2.53, 3.22], "Hf11": [0.87, 6.97, 4.89], "Hf14": [10.94, 6.98, 7.01], "Hf17": [5.54, 8.1, 9.39], "Hf19": [8.53, 10.88, 1.85], "Hf20": [6.92, 6.19, 0.27], "La22": [9.37, 9.55, 11.04], "La28": [10.78, 1.76, 10.3], "La33": [8.21, 4.67, 9.63], "La34": [9.65, 2.76, 1.54], "La35": [5.51, 3.0, 12.13], "La37": [11.88, 10.64, 1.91], "La39": [11.35, 5.74, 11.27], "O42": [5.24, 5.8, 1.51], "O46": [4.08, 4.07, 4.4], "O47": [7.13, 4.69, 12.0], "O48": [9.72, 2.98, 8.43], "O49": [9.91, 9.2, 2.42], "O51": [7.46, 1.76, 12.96], "O55": [3.6, 2.86, 1.22], "O57": [9.75, 11.57, 12.22], "O59": [7.46, 10.4, 3.53], "O61": [11.05, 7.69, 5.01], "O62": [11.52, 5.81, 8.67], "O63": [7.69, 6.77, 2.02], "O65": [9.01, 6.22, 7.61], "O66": [11.12, 8.05, 11.57], "O68": [8.14, 8.39, 5.69], "O71": [11.64, 10.48, 10.53], "O78": [9.83, 0.55, 2.88], "O84": [8.38, 6.96, 10.79], "O86": [9.81, 3.88, 11.05], "O88": [2.38, 0.44, 1.89], "O92": [0.88, 7.05, 6.92], "O95": [7.6, 9.85, 0.4], "O96": [7.38, 9.35, 9.45], "O100": [5.7, 2.65, 2.76], "O103": [10.5, 8.77, 7.84], "O105": [2.51, 7.92, 4.51], "O108": [12.31, 3.23, 9.46], "Ag111": [8.55, 7.84, 8.76]}}, {"charge": "+1", "unpaired_electrons": 0, "carriers": "on or beside the defect", "lowest_of_the_charges_tried_at_fermi_levels": "above 0.77 eV and below 4.07 eV", "formation_energy_in_r2scan_ev": 0.1, "correction_included_in_hse06_ev": 0.31, "bonds_of_the_added_Ag": "O at 2.06, O at 2.10, O at 2.44, La at 3.05 Å", "other_minima": [{"uncorrected_energy_over_this_in_hse06_ev": 0.25, "unpaired_electrons": 0}], "unpaired_electrons_tried_in_either_method": [0, 2], "starts": {"HSE06": 3, "r²SCAN": 21}, "largest_force_ev_per_angstrom": 0.013, "relaxed_positions_of_atoms_that_moved_over_0.15_angstrom": {"Hf1": [11.75, 10.42, 8.29], "Hf4": [0.64, 8.92, 11.16], "Hf11": [0.9, 6.9, 4.86], "Hf14": [10.94, 6.93, 6.95], "Hf19": [8.47, 10.94, 1.76], "La21": [6.61, 10.06, 6.73], "La22": [9.21, 9.13, 11.28], "La23": [10.02, 9.9, 4.95], "La28": [10.36, 1.94, 10.35], "La30": [10.04, 6.96, 2.74], "La37": [11.79, 10.71, 1.87], "La39": [11.32, 5.73, 11.3], "O42": [5.24, 6.31, 1.89], "O47": [6.8, 4.81, 12.65], "O48": [9.59, 3.21, 8.34], "O53": [1.37, 9.51, 1.05], "O61": [11.09, 7.59, 4.88], "O62": [11.45, 5.82, 8.67], "O66": [11.15, 7.95, 11.94], "O69": [10.48, 0.52, 8.54], "O71": [11.19, 9.8, 10.14], "O90": [0.35, 6.48, 2.98], "O92": [0.91, 6.99, 6.88], "O95": [7.48, 9.73, 0.5], "O96": [7.39, 9.21, 9.6], "O103": [10.75, 8.92, 7.24], "O105": [2.49, 7.94, 4.51], "O108": [12.17, 3.14, 9.49], "Ag111": [8.94, 8.86, 8.29]}}, {"charge": "0", "unpaired_electrons": 1, "carriers": "on or beside the defect", "formation_energy_in_r2scan_ev": 3.53, "bonds_of_the_added_Ag": "O at 2.21, O at 2.23, O at 2.39, La at 2.82 Å", "atoms_with_most_spin": [{"atom": "Ag111", "spin": 0.34}, {"atom": "La22", "spin": 0.12, "from_the_added_atom_angstrom": 2.8, "bonds": "O at 2.35, O at 2.39, O at 2.40, O at 2.56, O at 2.58, O at 2.61, Ag at 2.82 Å"}, {"atom": "O103", "spin": 0.11, "from_the_added_atom_angstrom": 2.4, "bonds": "Hf at 2.02, Hf at 2.08, Ag at 2.39, La at 2.42 Å"}], "other_minima": [{"uncorrected_energy_over_this_in_hse06_ev": 0.16, "unpaired_electrons": 1}], "unpaired_electrons_tried_in_either_method": [1], "starts": {"HSE06": 3, "r²SCAN": 16}, "largest_force_ev_per_angstrom": 0.019, "relaxed_positions_of_atoms_that_moved_over_0.15_angstrom": {"Hf11": [0.92, 6.88, 4.86], "Hf14": [11.0, 6.96, 6.98], "Hf19": [8.44, 10.95, 1.77], "La22": [9.3, 9.35, 11.16], "La23": [10.12, 9.92, 5.01], "La30": [10.04, 7.02, 2.73], "O42": [5.24, 6.32, 1.92], "O47": [6.83, 4.86, 12.63], "O51": [7.54, 1.81, 12.41], "O57": [9.73, 11.48, 12.17], "O61": [11.12, 7.58, 4.86], "O62": [11.51, 5.76, 8.66], "O65": [9.01, 6.36, 7.5], "O66": [11.15, 8.12, 11.94], "O71": [11.57, 10.36, 10.51], "O81": [11.11, 11.49, 6.63], "O82": [1.26, 11.47, 8.67], "O90": [0.38, 6.49, 2.97], "O92": [0.95, 6.98, 6.89], "O95": [7.54, 9.76, 0.4], "O96": [7.34, 9.29, 9.45], "O103": [10.91, 8.97, 7.09], "O105": [2.51, 7.92, 4.51], "Ag111": [9.12, 8.33, 8.54]}}, {"charge": "−1", "unpaired_electrons": 0, "carriers": "on or beside the defect", "lowest_of_the_charges_tried_at_fermi_levels": "above 4.07 eV", "formation_energy_in_r2scan_ev": 6.49, "correction_included_in_hse06_ev": -0.16, "bonds_of_the_added_Ag": "O at 2.28, O at 2.29, Hf at 2.76, La at 2.89, Hf at 2.92, La at 3.07 Å", "unpaired_electrons_tried_in_either_method": [0], "starts": {"HSE06": 3, "r²SCAN": 12}, "largest_force_ev_per_angstrom": 0.025, "relaxed_positions_of_atoms_that_moved_over_0.15_angstrom": {"Hf6": [7.62, 6.9, 6.03], "Hf7": [3.78, 1.03, 6.36], "Hf20": [7.06, 6.12, 0.28], "La21": [6.46, 10.31, 6.96], "La22": [9.39, 9.23, 10.76], "La23": [9.9, 9.93, 4.91], "La24": [6.33, 8.65, 3.1], "La25": [4.18, 7.73, 6.17], "La26": [6.48, 0.13, 10.12], "La28": [10.42, 1.69, 10.36], "La33": [8.3, 4.83, 9.39], "La34": [9.4, 2.92, 1.4], "La35": [5.16, 3.31, 11.8], "La37": [11.89, 10.45, 1.79], "O41": [7.47, 0.95, 8.0], "O42": [5.22, 5.74, 1.48], "O43": [2.13, 2.2, 6.09], "O47": [7.09, 4.59, 12.16], "O50": [8.37, 11.39, 5.98], "O51": [7.94, 1.59, 11.83], "O52": [6.22, 7.8, 7.33], "O55": [3.41, 3.1, 1.19], "O57": [9.93, 11.1, 12.08], "O58": [3.49, 10.32, 6.79], "O59": [7.12, 10.72, 3.03], "O62": [11.36, 5.6, 8.81], "O63": [7.64, 6.68, 2.08], "O65": [8.89, 6.23, 7.57], "O66": [11.29, 8.23, 11.75], "O67": [5.16, 10.04, 9.06], "O68": [8.16, 8.23, 4.58], "O71": [11.97, 10.65, 10.45], "O72": [5.18, 9.46, 4.93], "O73": [1.3, 8.97, 9.14], "O77": [1.37, 4.19, 7.67], "O78": [9.44, 0.79, 2.68], "O79": [3.67, 0.9, 4.3], "O82": [1.44, 11.42, 8.38], "O86": [9.85, 4.01, 10.98], "O95": [7.65, 9.62, 0.35], "O99": [11.79, 1.45, 0.77], "O101": [2.01, 1.53, 11.22], "O103": [10.92, 8.5, 8.64], "O107": [3.59, 4.31, 9.86], "O108": [12.14, 2.57, 9.13], "O109": [5.76, 1.23, 5.91], "Ag111": [8.92, 8.96, 7.65]}}]}